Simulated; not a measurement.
{"material": "amorphous Ti₅₅Al₂₇Nb₁₈", "nominal_atomic_percent": {"Al": 27.0, "Nb": 18.0, "Ti": 55.0}, "how_its_cells_were_made": "The learned potential PET-MAD-S 1.6 cooled 6 melts of about 100 atoms (starting temperature 2000 to 2200 K) at 22 to 210 K/ps, with its pressure corrected to DFT's, to 45% of their starting temperature, and then to 300 K in a few ps. VASP, in r²SCAN at one k-point, without spin, then relaxed each glass's atoms and volume at 0 K. So fast a quench leaves more disorder than a real glass has, and the composition may really crystallise or unmix.", "cells": 6, "density": {"method": "The volume that VASP's r²SCAN gave after the learned potential's quench.", "known_error": "Against 31 measured amorphous metals it was 3% high on average, and its root-mean-square error in a change was 9%.", "g_per_cm3": 4.89}, "resistivity": {"method": "Calculated by the Kubo–Greenwood formula, in r²SCAN without spin, by our plane-wave PAW DFT code, at 500 eV on a shifted 3×3×3 mesh. The formula's delta function is broadened to a half-width of 0.1 eV at 1/e of its height. The cells' conductivities are averaged over the axes and then over the cells. The structure is VASP's relaxed one, with no thermal motion, so the temperature enters only by the Fermi function. Spin–orbit coupling, localisation beyond the cell, and a real sample's impurities, voids and surfaces are left out.", "known_error": "It narrowly missed our bar on 93 measured amorphous metals with under 40% of Mn, Fe and Co. It was about 10% low on average, and the root-mean-square error of the logarithm was 26% (32% among films), against 53% for one constant. By a split made afterwards, the 71 that are based on transition metals give 21% against 28%, with 83% of clearly different pairs in the right order, where our bar is 85%. All ten that measure over 300 µΩ cm came out at 0.4 to 0.7 of that. Only one of the 93 held nitrogen, and none was a boride or phosphide of an early transition metal.", "numerical_tests": "In tests on other cells, a 4×4×4 mesh moved seven resistivities by −2 to +7%. In PBEsol, 200 atoms moved three glasses' by about 1%, and raised a better conductor's by 19%. Our own sum on VASP's matrix elements agreed within 3% in three cells, in r²SCAN and PBEsol.", "cautions": ["Some of these results are doubtful; see the notes after them."], "at_300_k_microohm_cm": 187.0, "its_standard_error_over_the_cells": 2.0, "by_cell_microohm_cm": {"1": 179.0, "2": 185.0, "3": 187.0, "4": 186.0, "5": 194.0, "6": 189.0}, "at_other_broadenings_microohm_cm": {"0.05 eV": 192.0, "0.2 eV": 180.0, "0.4 eV": 171.0}, "notes_on_the_results": {"cautions": ["In cells 2, 3, 4 and 6, Bragg reflections are stronger than in most of our glasses, and such partial order can lower the resistivity.", "In cells 3, 4 and 6, the program found no broadening at which the conductivity is level at 300 K.", "Among the checked alloys that were calculated at 100 to 200 µΩ cm, one constant did as well as this method (22%), so a small difference from another such alloy may not be real."]}}, "thermal_conductivity": {"method": "The electrons' part is from the same Kubo–Greenwood sums, in r²SCAN without spin, by our plane-wave PAW DFT code. The vibrations' part is by the harmonic theory of Allen and Feldman, in r²SCAN without spin, by our plane-wave PAW DFT code. That relaxed the atoms of cells 1 and 2 again, and found the force constants by perturbation theory, at 500 eV and Γ with the levels smeared by 0.2 eV. They were interpolated to 4×4×4 wavevectors, and the theory's delta function was given a standard deviation of 0.65 to 0.66 meV. The structure is frozen at every temperature. Anharmonicity and the long free paths of sound waves are left out.", "known_error": "It failed our check on 17 totals from laboratories, with a root-mean-square error of the logarithm of 44%, against 42% for a guess from one resistivity for all. Without one paper's three Fe–Sn films, whose values are indirect, those are 27 and 39%. By a split made afterwards, the seven non-magnetic ones, all bulk glasses of Zr or Pd, give 9 and 15%, but are too few to judge by. The electrons' part has the resistivity's error. In five non-magnetic glasses the vibrations' part was 0.4 to 0.8 of what the measured total leaves after the Wiedemann–Franz law. Only room temperature was compared.", "total_at_300_k_w_per_m_k": 4.68, "electrons_part_at_300_k_w_per_m_k": 3.97, "their_lorenz_number_v2_per_k2": 2.47e-08, "vibrations_part_at_300_k_w_per_m_k": 0.71, "total_by_temperature_w_per_m_k": {"100 K": 1.82, "150 K": 2.58, "200 K": 3.29, "250 K": 3.98, "300 K": 4.68, "400 K": 6.07, "500 K": 7.47, "600 K": 8.88}}, "thermopower": {"method": "The same Kubo–Greenwood sums, in r²SCAN without spin, by our plane-wave PAW DFT code.", "known_error": "It isn't converged in the mesh or the broadening, and halving or doubling that flipped its sign in about a third of 270 alloys. In three papers' nine glasses, eight of them based on Ca or Ga, its sign was right, and its root-mean-square error was 4 µV/K, against 6 for guessing zero. It didn't follow their changes with composition.", "at_300_k_microvolt_per_k": 4.6, "its_standard_error_over_the_cells": 0.5, "at_other_broadenings_microvolt_per_k": {"0.05 eV": 7.4, "0.2 eV": 1.6}}, "density_of_states": {"method": "Our sums over the same levels, in r²SCAN without spin, by our plane-wave PAW DFT code, each broadened by exp(−x²/s²) with s = 0.15 eV, and counting both spins.", "known_error": "It wasn't checked against measurements. A measured Sommerfeld coefficient is larger than the bare one, by the electrons' coupling to vibrations and spins.", "at_the_fermi_level_per_ev_and_atom": 0.95, "bare_sommerfeld_coefficient_mj_per_k2_and_mole_of_atoms": 2.2, "by_depth_below_the_fermi_level_per_ev_and_atom": {"0.5 eV": 1.14, "1 eV": 1.17, "1.5 eV": 1.05, "2 eV": 0.87, "2.5 eV": 0.71, "3 eV": 0.52, "3.5 eV": 0.4, "4 eV": 0.28, "4.5 eV": 0.18, "5 eV": 0.15, "5.5 eV": 0.17, "6 eV": 0.17, "6.5 eV": 0.15, "7 eV": 0.13, "7.5 eV": 0.11, "8 eV": 0.08}}, "thermodynamics": {"method": "Our harmonic sums over the modes of cells 1 and 2, in r²SCAN without spin, by our plane-wave PAW DFT code, at constant volume and with no part for electrons or spins.", "known_error": "They weren't checked against measurements. They leave out anharmonicity, expansion, the glass transition and the configurational entropy.", "heat_capacity_j_per_g_k": {"100 K": 0.263, "150 K": 0.358, "200 K": 0.408, "250 K": 0.436, "300 K": 0.453, "400 K": 0.47, "500 K": 0.479, "600 K": 0.484}, "vibrational_entropy_at_300_k_j_per_k_and_mole_of_atoms": 29.3, "zero_point_energy_mev_per_atom": 38.0}, "notes_on_the_results": {"remarks": ["3 of the 6 melts showed Bragg peaks at first, and ended amorphous only when cooled again, faster."]}, "run_times": ["r²SCAN ground state and Kubo–Greenwood sums in our DFT code, 6 runs (98 to 102 atoms): 192 to 246 s each on 16 vCPUs (AMD EPYC).", "r²SCAN relaxation, perturbation theory and Allen–Feldman sums in our DFT code, 2 runs (98 to 102 atoms): 708 to 730 s each on 16 vCPUs (AMD EPYC)."]}